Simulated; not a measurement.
{"formula": "Ba12In3O4", "space_group": "Im-3", "property": "electric field gradients and quadrupole couplings", "method": {"name": "r²SCAN+rVV10", "program": "dft", "known_error": "In our tests on 74 crystals, 83 quadrupole couplings of various elements lay typically 10% from the measured ones, and within 25% four times in five, though small ones can be far off."}, "notes": ["The gradients are for atoms at rest. Vzz is the tensor's principal value of largest size. A coupling is the size of eQVzz/h, for the isotope's tabulated quadrupole moment Q (Stone, IAEA, INDC(NDS)-0833, 2021).", "Spin–orbit coupling is left out, which can move the gradients at and beside In. In our tests it moved some heavy elements' by next to nothing, and Bi's in Bi₂Se₃ by over half."], "caution": "Some of these results are doubtful; see the notes after them.", "values": {"sites": {"Ba": {"Vzz_1e21_V_per_m2": -13.9, "asymmetry": 0.66, "isotope": "137Ba", "quadrupole_coupling_size_MHz": 79.5, "highest_NQR_line_MHz": 42.6}, "In": {"Vzz_1e21_V_per_m2": 2.65, "asymmetry": 0.6, "Vzz_axis": "along ⟨100⟩", "isotope": "115In", "quadrupole_coupling_size_MHz": 49.5, "highest_NQR_line_MHz": 8.01}, "O": {"Vzz_1e21_V_per_m2": 0.49, "asymmetry": 0.0, "isotope": "17O", "quadrupole_coupling_size_MHz": 0.306, "highest_NQR_line_MHz": 0.092}}}, "structure": {"cell": {"a": 10.962}, "sites": [["Ba", "24g", 0, 0.2431, 0.2658], ["In", "6b", 0, 0.5, 0.5], ["O", "8c", 0.25, 0.25, 0.25]], "relaxed_in": "r²SCAN+rVV10", "starting_structure": "a calculated one from the Alexandria database"}, "ground_state": {"method": "r²SCAN+rVV10", "program": "dft", "energy_above_hull_meV_per_atom": 20, "magnetic_order": "none"}, "notes_on_the_results": {"notes": ["By Löwdin's projections, In's p orbital along the axis of Vzz holds 0.82 electrons, and the two across it 0.81 each on average. These counts move charge from anions to cations, so they compare only between sites with like neighbours, and to about 0.03 electron. In our tests an imbalance of under 0.2 electron followed the gradient poorly.", "At Ba and O, a coarser mesh of k-points may change the gradient by up to a quarter, or by 0.04 × 10²¹ V/m² where it is small."]}, "run_times": {"this_property": ["r²SCAN+rVV10 single point with electric field gradients, 2 runs (19 atoms): 14 s (256 k-points) and 15 s (6×6×6 k-mesh) on 16 vCPUs (AMD EPYC).", "r²SCAN+rVV10 single point (19 atoms, 6×6×6 k-mesh): 21 s on 16 vCPUs (AMD EPYC).", "Together these used 13 vCPU-minutes."]}}